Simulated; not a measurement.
{"series": "A molecule breaks one of a surface atom's bonds (the proton's relay: none; the surface: Si(100)-(2×1), with one H on each dimer atom; the site: 1; the bond: to *SiH (a dimer bond); the atom's end groups: (OCH₃); the atom's bonds to the solid: 3)", "what_changes": "the etchant", "about": "These values are gathered from the members' own records, and the series may have further members that aren't given here. A pair of members is compared in the methods that have both. The methods disagree on it if two put it in opposite orders, each by more than any stated margin, and it's otherwise too close to tell if one is within that margin. Signs are counted likewise. A percentage is null where the mean size is within the margin. Agreement between methods doesn't show that they're right.", "quantities": [{"quantity": "the barrier from the lowest earlier minimum on the surface to the saddle, in eV", "methods_and_checks": ["Plane-wave PAW DFT on slabs in VASP 6.6.1, with no zero-point terms. A learned potential proposed the structures, r²SCAN+rVV10 converged them, and any other method is a single point on those. Where 17 saddles from the same search were set against experiments, mostly for small molecules on silicon and metals, r²SCAN+rVV10's energy from the gas was off by 0.38 eV on average (70% of their mean size), and too low in 16. Against seven measured activation energies of eliminations from silanes, halodisilanes and germanes in the gas, r²SCAN+rVV10 with zero-point terms was off by 0.18 eV on average (8%), and missed our mark on the changes between like reactions (0.28 eV off, or about 100% of their mean size). On those molecules ωB97M-V (7%) and CCSD(T) (5%) met our marks. The highest step of one atom's removal didn't predict the measured activation energies of eight whole etches of Si and SiO₂, and missed our mark. Three of those, all by halogens or their atoms, had a stage for which no path to a stable product was found, and the other five were off by 0.8 eV on average (about 80%). These checks, and any counts of repeated searches, are from calculations in our DFT code, another code. The quickest 26 of 28 steps that were searched afresh in both codes had the same sort of outcome, though in one a search found only a part of the path. Their r²SCAN+rVV10 barriers and other energies differed by a mean 0.018 eV (under 2%), and by at most 0.05 eV but for two reaction energies (0.13 and 0.28 eV), whose searches probably found different products. The other 2 weren't compared. RPBE has no dispersion term, so can put a state that dispersion binds, as it does a large adsorbed molecule, far too high. The methods' agreement is therefore also counted without it. A value “on a cluster” is a hybrid's on the slab, corrected to the named method on a cluster that is cut from it, and so isn't independent of that hybrid's."], "members": [{"member": "HCl", "note": "Its own record lists a doubt.", "r²SCAN+rVV10": 1.31, "HSE06-D3(BJ)": 1.44, "rev-vdW-DF2": 1.21, "RPBE": 1.43, "ωB97M-V on a cluster": 1.52}, {"member": "HF", "note": "Its own record lists a doubt.", "r²SCAN+rVV10": 1.62, "HSE06-D3(BJ)": 1.78, "rev-vdW-DF2": 1.51, "RPBE": 1.62, "ωB97M-V on a cluster": 1.78}, {"member": "H₂O", "note": "Its own record lists a doubt.", "r²SCAN+rVV10": 1.38, "HSE06-D3(BJ)": 1.38, "rev-vdW-DF2": 1.32, "RPBE": 1.58, "ωB97M-V on a cluster": 1.4}], "agreement": {"margin": 0.03, "all methods but RPBE and ωB97M-V on a cluster": {"on_each_member's_sign": {"agree": 3, "disagree": 0}, "on_each_pair's_order": {"agree": 2, "disagree": 1}}, "all methods": {"on_each_member's_sign": {"agree": 3, "disagree": 0}, "on_each_pair's_order": {"agree": 2, "disagree": 1}}, "HSE06-D3(BJ) against r²SCAN+rVV10": {"on_each_member's_sign": {"agree": 3, "disagree": 0}, "on_each_pair's_order": {"agree": 2, "disagree": 1}, "mean_difference": 0.0967, "mean_absolute_difference_as_percent_of_the_mean_size": 6.7, "mean_absolute_difference_in_changes_between_members_as_percent_of_their_mean_size": 51.6}, "rev-vdW-DF2 against r²SCAN+rVV10": {"on_each_member's_sign": {"agree": 3, "disagree": 0}, "on_each_pair's_order": {"agree": 3, "disagree": 0}, "mean_difference": -0.09, "mean_absolute_difference_as_percent_of_the_mean_size": 6.3, "mean_absolute_difference_in_changes_between_members_as_percent_of_their_mean_size": 16.1}, "RPBE against r²SCAN+rVV10": {"on_each_member's_sign": {"agree": 3, "disagree": 0}, "on_each_pair's_order": {"agree": 3, "disagree": 0}, "mean_difference": 0.107, "mean_absolute_difference_as_percent_of_the_mean_size": 7.4, "mean_absolute_difference_in_changes_between_members_as_percent_of_their_mean_size": 64.5}, "ωB97M-V on a cluster against r²SCAN+rVV10": {"on_each_member's_sign": {"agree": 3, "disagree": 0}, "on_each_pair's_order": {"agree": 2, "disagree": 1}, "mean_difference": 0.13, "mean_absolute_difference_as_percent_of_the_mean_size": 9.0, "mean_absolute_difference_in_changes_between_members_as_percent_of_their_mean_size": 61.3}}}, {"quantity": "the largest rise on the whole way from the reactants to the products, any desorption included, in eV", "methods_and_checks": ["Plane-wave PAW DFT on slabs in VASP 6.6.1, with no zero-point terms. A learned potential proposed the structures, r²SCAN+rVV10 converged them, and any other method is a single point on those. Where 17 saddles from the same search were set against experiments, mostly for small molecules on silicon and metals, r²SCAN+rVV10's energy from the gas was off by 0.38 eV on average (70% of their mean size), and too low in 16. Against seven measured activation energies of eliminations from silanes, halodisilanes and germanes in the gas, r²SCAN+rVV10 with zero-point terms was off by 0.18 eV on average (8%), and missed our mark on the changes between like reactions (0.28 eV off, or about 100% of their mean size). On those molecules ωB97M-V (7%) and CCSD(T) (5%) met our marks. The highest step of one atom's removal didn't predict the measured activation energies of eight whole etches of Si and SiO₂, and missed our mark. Three of those, all by halogens or their atoms, had a stage for which no path to a stable product was found, and the other five were off by 0.8 eV on average (about 80%). These checks, and any counts of repeated searches, are from calculations in our DFT code, another code. The quickest 26 of 28 steps that were searched afresh in both codes had the same sort of outcome, though in one a search found only a part of the path. Their r²SCAN+rVV10 barriers and other energies differed by a mean 0.018 eV (under 2%), and by at most 0.05 eV but for two reaction energies (0.13 and 0.28 eV), whose searches probably found different products. The other 2 weren't compared. RPBE has no dispersion term, so can put a state that dispersion binds, as it does a large adsorbed molecule, far too high. The methods' agreement is therefore also counted without it. A value “on a cluster” is a hybrid's on the slab, corrected to the named method on a cluster that is cut from it, and so isn't independent of that hybrid's."], "members": [{"member": "HCl", "note": "Its own record lists a doubt.", "r²SCAN+rVV10": 1.31, "HSE06-D3(BJ)": 1.44, "rev-vdW-DF2": 1.21, "RPBE": 1.43, "ωB97M-V on a cluster": 1.52}, {"member": "HF", "note": "Its own record lists a doubt.", "r²SCAN+rVV10": 1.62, "HSE06-D3(BJ)": 1.78, "rev-vdW-DF2": 1.51, "RPBE": 1.62, "ωB97M-V on a cluster": 1.78}, {"member": "H₂O", "note": "Its own record lists a doubt.", "r²SCAN+rVV10": 1.38, "HSE06-D3(BJ)": 1.38, "rev-vdW-DF2": 1.32, "RPBE": 1.58, "ωB97M-V on a cluster": 1.4}], "agreement": {"margin": 0.03, "all methods but RPBE and ωB97M-V on a cluster": {"on_each_member's_sign": {"agree": 3, "disagree": 0}, "on_each_pair's_order": {"agree": 2, "disagree": 1}}, "all methods": {"on_each_member's_sign": {"agree": 3, "disagree": 0}, "on_each_pair's_order": {"agree": 2, "disagree": 1}}, "HSE06-D3(BJ) against r²SCAN+rVV10": {"on_each_member's_sign": {"agree": 3, "disagree": 0}, "on_each_pair's_order": {"agree": 2, "disagree": 1}, "mean_difference": 0.0967, "mean_absolute_difference_as_percent_of_the_mean_size": 6.7, "mean_absolute_difference_in_changes_between_members_as_percent_of_their_mean_size": 51.6}, "rev-vdW-DF2 against r²SCAN+rVV10": {"on_each_member's_sign": {"agree": 3, "disagree": 0}, "on_each_pair's_order": {"agree": 3, "disagree": 0}, "mean_difference": -0.09, "mean_absolute_difference_as_percent_of_the_mean_size": 6.3, "mean_absolute_difference_in_changes_between_members_as_percent_of_their_mean_size": 16.1}, "RPBE against r²SCAN+rVV10": {"on_each_member's_sign": {"agree": 3, "disagree": 0}, "on_each_pair's_order": {"agree": 3, "disagree": 0}, "mean_difference": 0.107, "mean_absolute_difference_as_percent_of_the_mean_size": 7.4, "mean_absolute_difference_in_changes_between_members_as_percent_of_their_mean_size": 64.5}, "ωB97M-V on a cluster against r²SCAN+rVV10": {"on_each_member's_sign": {"agree": 3, "disagree": 0}, "on_each_pair's_order": {"agree": 2, "disagree": 1}, "mean_difference": 0.13, "mean_absolute_difference_as_percent_of_the_mean_size": 9.0, "mean_absolute_difference_in_changes_between_members_as_percent_of_their_mean_size": 61.3}}}, {"quantity": "the saddle's energy from the gas, in eV", "methods_and_checks": ["Plane-wave PAW DFT on slabs in VASP 6.6.1, with no zero-point terms. A learned potential proposed the structures, r²SCAN+rVV10 converged them, and any other method is a single point on those. Where 17 saddles from the same search were set against experiments, mostly for small molecules on silicon and metals, r²SCAN+rVV10's energy from the gas was off by 0.38 eV on average (70% of their mean size), and too low in 16. Against seven measured activation energies of eliminations from silanes, halodisilanes and germanes in the gas, r²SCAN+rVV10 with zero-point terms was off by 0.18 eV on average (8%), and missed our mark on the changes between like reactions (0.28 eV off, or about 100% of their mean size). On those molecules ωB97M-V (7%) and CCSD(T) (5%) met our marks. The highest step of one atom's removal didn't predict the measured activation energies of eight whole etches of Si and SiO₂, and missed our mark. Three of those, all by halogens or their atoms, had a stage for which no path to a stable product was found, and the other five were off by 0.8 eV on average (about 80%). These checks, and any counts of repeated searches, are from calculations in our DFT code, another code. The quickest 26 of 28 steps that were searched afresh in both codes had the same sort of outcome, though in one a search found only a part of the path. Their r²SCAN+rVV10 barriers and other energies differed by a mean 0.018 eV (under 2%), and by at most 0.05 eV but for two reaction energies (0.13 and 0.28 eV), whose searches probably found different products. The other 2 weren't compared. RPBE has no dispersion term, so can put a state that dispersion binds, as it does a large adsorbed molecule, far too high. The methods' agreement is therefore also counted without it. A value “on a cluster” is a hybrid's on the slab, corrected to the named method on a cluster that is cut from it, and so isn't independent of that hybrid's."], "members": [{"member": "HCl", "note": "Its own record lists a doubt.", "r²SCAN+rVV10": 0.94, "HSE06-D3(BJ)": 1.06, "rev-vdW-DF2": 0.84, "RPBE": 1.38, "ωB97M-V on a cluster": 1.2}, {"member": "HF", "note": "Its own record lists a doubt.", "r²SCAN+rVV10": 1.12, "HSE06-D3(BJ)": 1.34, "rev-vdW-DF2": 1.05, "RPBE": 1.43, "ωB97M-V on a cluster": 1.35}, {"member": "H₂O", "note": "Its own record lists a doubt.", "r²SCAN+rVV10": 1.02, "HSE06-D3(BJ)": 1.06, "rev-vdW-DF2": 0.99, "RPBE": 1.58, "ωB97M-V on a cluster": 1.09}], "agreement": {"margin": 0.03, "all methods but RPBE and ωB97M-V on a cluster": {"on_each_member's_sign": {"agree": 3, "disagree": 0}, "on_each_pair's_order": {"agree": 2, "disagree": 0, "too_close_to_tell": 1}}, "all methods": {"on_each_member's_sign": {"agree": 3, "disagree": 0}, "on_each_pair's_order": {"agree": 1, "disagree": 2}}, "HSE06-D3(BJ) against r²SCAN+rVV10": {"on_each_member's_sign": {"agree": 3, "disagree": 0}, "on_each_pair's_order": {"agree": 2, "disagree": 0, "too_close_to_tell": 1}, "mean_difference": 0.127, "mean_absolute_difference_as_percent_of_the_mean_size": 12.3, "mean_absolute_difference_in_changes_between_members_as_percent_of_their_mean_size": 100.0}, "rev-vdW-DF2 against r²SCAN+rVV10": {"on_each_member's_sign": {"agree": 3, "disagree": 0}, "on_each_pair's_order": {"agree": 3, "disagree": 0}, "mean_difference": -0.0667, "mean_absolute_difference_as_percent_of_the_mean_size": 6.5, "mean_absolute_difference_in_changes_between_members_as_percent_of_their_mean_size": 38.9}, "RPBE against r²SCAN+rVV10": {"on_each_member's_sign": {"agree": 3, "disagree": 0}, "on_each_pair's_order": {"agree": 2, "disagree": 1}, "mean_difference": 0.437, "mean_absolute_difference_as_percent_of_the_mean_size": 42.5, "mean_absolute_difference_in_changes_between_members_as_percent_of_their_mean_size": 138.9}, "ωB97M-V on a cluster against r²SCAN+rVV10": {"on_each_member's_sign": {"agree": 3, "disagree": 0}, "on_each_pair's_order": {"agree": 2, "disagree": 1}, "mean_difference": 0.187, "mean_absolute_difference_as_percent_of_the_mean_size": 18.2, "mean_absolute_difference_in_changes_between_members_as_percent_of_their_mean_size": 105.6}}}, {"quantity": "the adsorption energy, in eV", "methods_and_checks": ["Plane-wave PAW DFT on slabs in VASP 6.6.1, with no zero-point terms. A learned potential proposed the structures, r²SCAN+rVV10 converged them, and any other method is a single point on those. Where 17 saddles from the same search were set against experiments, mostly for small molecules on silicon and metals, r²SCAN+rVV10's energy from the gas was off by 0.38 eV on average (70% of their mean size), and too low in 16. Against seven measured activation energies of eliminations from silanes, halodisilanes and germanes in the gas, r²SCAN+rVV10 with zero-point terms was off by 0.18 eV on average (8%), and missed our mark on the changes between like reactions (0.28 eV off, or about 100% of their mean size). On those molecules ωB97M-V (7%) and CCSD(T) (5%) met our marks. The highest step of one atom's removal didn't predict the measured activation energies of eight whole etches of Si and SiO₂, and missed our mark. Three of those, all by halogens or their atoms, had a stage for which no path to a stable product was found, and the other five were off by 0.8 eV on average (about 80%). These checks, and any counts of repeated searches, are from calculations in our DFT code, another code. The quickest 26 of 28 steps that were searched afresh in both codes had the same sort of outcome, though in one a search found only a part of the path. Their r²SCAN+rVV10 barriers and other energies differed by a mean 0.018 eV (under 2%), and by at most 0.05 eV but for two reaction energies (0.13 and 0.28 eV), whose searches probably found different products. The other 2 weren't compared. RPBE has no dispersion term, so can put a state that dispersion binds, as it does a large adsorbed molecule, far too high. The methods' agreement is therefore also counted without it. A value “on a cluster” is a hybrid's on the slab, corrected to the named method on a cluster that is cut from it, and so isn't independent of that hybrid's."], "members": [{"member": "HCl", "note": "Its own record lists a doubt.", "r²SCAN+rVV10": -0.37, "HSE06-D3(BJ)": -0.38, "rev-vdW-DF2": -0.37, "RPBE": -0.05, "ωB97M-V on a cluster": -0.32}, {"member": "HF", "note": "Its own record lists a doubt.", "r²SCAN+rVV10": -0.5, "HSE06-D3(BJ)": -0.44, "rev-vdW-DF2": -0.47, "RPBE": -0.19, "ωB97M-V on a cluster": -0.43}, {"member": "H₂O", "note": "Its own record lists a doubt.", "r²SCAN+rVV10": -0.36, "HSE06-D3(BJ)": -0.31, "rev-vdW-DF2": -0.33, "RPBE": 0.0, "ωB97M-V on a cluster": -0.32}], "agreement": {"margin": 0.03, "all methods but RPBE and ωB97M-V on a cluster": {"on_each_member's_sign": {"agree": 3, "disagree": 0}, "on_each_pair's_order": {"agree": 2, "disagree": 0, "too_close_to_tell": 1}}, "all methods": {"on_each_member's_sign": {"agree": 2, "disagree": 0, "too_close_to_tell": 1}, "on_each_pair's_order": {"agree": 2, "disagree": 0, "too_close_to_tell": 1}}, "HSE06-D3(BJ) against r²SCAN+rVV10": {"on_each_member's_sign": {"agree": 3, "disagree": 0}, "on_each_pair's_order": {"agree": 2, "disagree": 0, "too_close_to_tell": 1}, "mean_difference": 0.0333, "mean_absolute_difference_as_percent_of_the_mean_size": 9.8, "mean_absolute_difference_in_changes_between_members_as_percent_of_their_mean_size": 50.0}, "rev-vdW-DF2 against r²SCAN+rVV10": {"on_each_member's_sign": {"agree": 3, "disagree": 0}, "on_each_pair's_order": {"agree": 2, "disagree": 0, "too_close_to_tell": 1}, "mean_difference": 0.02, "mean_absolute_difference_as_percent_of_the_mean_size": 4.9, "mean_absolute_difference_in_changes_between_members_as_percent_of_their_mean_size": 21.4}, "RPBE against r²SCAN+rVV10": {"on_each_member's_sign": {"agree": 2, "disagree": 0, "too_close_to_tell": 1}, "on_each_pair's_order": {"agree": 2, "disagree": 0, "too_close_to_tell": 1}, "mean_difference": 0.33, "mean_absolute_difference_as_percent_of_the_mean_size": 80.5, "mean_absolute_difference_in_changes_between_members_as_percent_of_their_mean_size": 35.7}, "ωB97M-V on a cluster against r²SCAN+rVV10": {"on_each_member's_sign": {"agree": 3, "disagree": 0}, "on_each_pair's_order": {"agree": 2, "disagree": 0, "too_close_to_tell": 1}, "mean_difference": 0.0533, "mean_absolute_difference_as_percent_of_the_mean_size": 13.0, "mean_absolute_difference_in_changes_between_members_as_percent_of_their_mean_size": 21.4}}}, {"quantity": "the reaction energy, in eV", "methods_and_checks": ["Plane-wave PAW DFT on slabs in VASP 6.6.1, with no zero-point terms. A learned potential proposed the structures, r²SCAN+rVV10 converged them, and any other method is a single point on those. Where 17 saddles from the same search were set against experiments, mostly for small molecules on silicon and metals, r²SCAN+rVV10's energy from the gas was off by 0.38 eV on average (70% of their mean size), and too low in 16. Against seven measured activation energies of eliminations from silanes, halodisilanes and germanes in the gas, r²SCAN+rVV10 with zero-point terms was off by 0.18 eV on average (8%), and missed our mark on the changes between like reactions (0.28 eV off, or about 100% of their mean size). On those molecules ωB97M-V (7%) and CCSD(T) (5%) met our marks. The highest step of one atom's removal didn't predict the measured activation energies of eight whole etches of Si and SiO₂, and missed our mark. Three of those, all by halogens or their atoms, had a stage for which no path to a stable product was found, and the other five were off by 0.8 eV on average (about 80%). These checks, and any counts of repeated searches, are from calculations in our DFT code, another code. The quickest 26 of 28 steps that were searched afresh in both codes had the same sort of outcome, though in one a search found only a part of the path. Their r²SCAN+rVV10 barriers and other energies differed by a mean 0.018 eV (under 2%), and by at most 0.05 eV but for two reaction energies (0.13 and 0.28 eV), whose searches probably found different products. The other 2 weren't compared. RPBE has no dispersion term, so can put a state that dispersion binds, as it does a large adsorbed molecule, far too high. The methods' agreement is therefore also counted without it. A value “on a cluster” is a hybrid's on the slab, corrected to the named method on a cluster that is cut from it, and so isn't independent of that hybrid's."], "members": [{"member": "HCl", "note": "Its own record lists a doubt.", "r²SCAN+rVV10": -1.02, "HSE06-D3(BJ)": -0.99, "rev-vdW-DF2": -0.94, "RPBE": -0.25, "ωB97M-V on a cluster": -1.12}, {"member": "HF", "note": "Its own record lists a doubt.", "r²SCAN+rVV10": -1.52, "HSE06-D3(BJ)": -1.32, "rev-vdW-DF2": -1.36, "RPBE": -0.91, "ωB97M-V on a cluster": -1.56}, {"member": "H₂O", "note": "Its own record lists a doubt.", "r²SCAN+rVV10": -1.06, "HSE06-D3(BJ)": -0.9, "rev-vdW-DF2": -0.92, "RPBE": -0.34, "ωB97M-V on a cluster": -1.12}], "agreement": {"margin": 0.03, "all methods but RPBE and ωB97M-V on a cluster": {"on_each_member's_sign": {"agree": 3, "disagree": 0}, "on_each_pair's_order": {"agree": 2, "disagree": 1}}, "all methods": {"on_each_member's_sign": {"agree": 3, "disagree": 0}, "on_each_pair's_order": {"agree": 2, "disagree": 1}}, "HSE06-D3(BJ) against r²SCAN+rVV10": {"on_each_member's_sign": {"agree": 3, "disagree": 0}, "on_each_pair's_order": {"agree": 2, "disagree": 1}, "mean_difference": 0.13, "mean_absolute_difference_as_percent_of_the_mean_size": 10.8, "mean_absolute_difference_in_changes_between_members_as_percent_of_their_mean_size": 34.0}, "rev-vdW-DF2 against r²SCAN+rVV10": {"on_each_member's_sign": {"agree": 3, "disagree": 0}, "on_each_pair's_order": {"agree": 2, "disagree": 0, "too_close_to_tell": 1}, "mean_difference": 0.127, "mean_absolute_difference_as_percent_of_the_mean_size": 10.6, "mean_absolute_difference_in_changes_between_members_as_percent_of_their_mean_size": 16.0}, "RPBE against r²SCAN+rVV10": {"on_each_member's_sign": {"agree": 3, "disagree": 0}, "on_each_pair's_order": {"agree": 3, "disagree": 0}, "mean_difference": 0.7, "mean_absolute_difference_as_percent_of_the_mean_size": 58.3, "mean_absolute_difference_in_changes_between_members_as_percent_of_their_mean_size": 32.0}, "ωB97M-V on a cluster against r²SCAN+rVV10": {"on_each_member's_sign": {"agree": 3, "disagree": 0}, "on_each_pair's_order": {"agree": 2, "disagree": 0, "too_close_to_tell": 1}, "mean_difference": -0.0667, "mean_absolute_difference_as_percent_of_the_mean_size": 5.6, "mean_absolute_difference_in_changes_between_members_as_percent_of_their_mean_size": 12.0}}}]}